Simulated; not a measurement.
{"formula": "MgHg2Te3", "space_group": "Cc", "property": "surface energy and band edges", "of": {"face": "(3 3 -1)", "terminations": ["MgHg2Te2.5 (out of MgHg2Te3), with MgHg2Te3 at 2.29 Å beneath it as cut", "0.5 Te (out of MgHg2Te3), with MgHg2Te3 at 2.26 Å beneath it as cut"]}, "method": {"name": "r²SCAN+rVV10 on a slab", "program": "dft"}, "notes": ["The cut shares one plane's atoms unevenly between the two sides, and a face that ends in a whole plane can have very different values.", "The cut breaks 6.1 Hg–Te (2.82 to 2.83 Å) and 1.7 Mg–Te (2.78 to 2.79 Å) bonds per nm², for the two new faces together.", "The slab's two sides differ, so its energy and stress are their means, and any pair of numbers is in the order of the terminations.", "The slab is bare and stoichiometric. A learned potential (PET-OMat) chose its cut.", "The values leave out spin–orbit coupling.", "The remaining notes are on the crystal's structure and ground state.", "The ground state's two gaps alone don't show whether spin–orbit coupling has inverted the bands.", "Without spin–orbit coupling, a narrow gap in r²SCAN+rVV10 of a compound of Sb, Te, Hg or Tl can be too wide as well as too narrow.", "With spin–orbit coupling a gap in r²SCAN+rVV10 is usually too narrow, unless the bands are inverted, so it needn't be nearer the real one than the gap without."], "caution": "Some of these results are doubtful; see the notes after them.", "structure": {"cell": {"a": 7.952, "b": 13.764, "c": 7.976, "beta": 109.63}, "sites": [["Mg", "4a", 0, 0.0832, 0], ["Hg", "4a", 0.0017, 0.4171, 1.0021], ["Hg", "4a", 0.0029, 0.2491, 0.504], ["Te", "4a", 0.3723, 0.0841, 0.1258], ["Te", "4a", 0.3799, 0.252, 0.6274], ["Te", "4a", 0.3798, 0.4196, 0.1303]], "relaxed_in": "r²SCAN+rVV10", "starting_structure": "a calculated one from the Open Quantum Materials Database", "slab": {"atoms": 96, "thickness_A": 18.4, "surface_cell": {"a": 7.95, "b": 22.54, "gamma": 90.1}}}, "values": {"mean_surface_energy_J_per_m2": null, "ionisation_energy_eV": null, "electron_affinity_eV": null}, "ground_state": {"method": "r²SCAN+rVV10", "program": "dft", "energy_above_hull_meV_per_atom": 13, "magnetic_order": "none"}, "notes_on_the_results": {"notes": ["As cut, the slab has an electric field inside, from a polar cut or from charge that passes between its sides, and it wasn't relaxed. Another termination of this face needn't have one. Such a field tilts a slab's levels, and makes its energy depend on its thickness. So its figures are unreliable, and none is given as a value."], "on_the_method": {"known_error": "None applies, since it gives no value."}}, "run_times": {"this_property": ["The learned potential PET-OMat, first guess at the structure, which DFT may not use (12 atoms): 6 s on 4 vCPUs (Intel Xeon).", "The learned potential PET-OMat, screening and relaxations of candidate slabs, 3 runs (at most 128 atoms): from 54 s (1 face) to 6.2 min (15 faces) on 16 vCPUs, summing to 8.3 min.", "r²SCAN+rVV10 single point, 20 runs: from 22 s (24 atoms, 9 k-points, cell with vacuum) to 8.8 min (96 atoms, 21 k-points, cell with vacuum) on 16 vCPUs (AMD EPYC), summing to 39 min.", "r²SCAN+rVV10 single point, 4 runs: from 28 s (12 atoms, 80 k-points) to 1.8 min (24 atoms, 16 k-points, cell with vacuum) on 4 vCPUs, summing to 3.9 min.", "r²SCAN+rVV10 single point (24 atoms, 16 k-points, cell with vacuum): 4 s on one H100 GPU.", "r²SCAN+rVV10 relaxation in a fixed cell, 8 runs (cell with vacuum): from 25 s (24 atoms, 9 k-points, 4 steps) to 3.7 min (96 atoms, 3 k-points, 6 steps) on 16 vCPUs (AMD EPYC), summing to 13 min.", "r²SCAN+rVV10 relaxation in a fixed cell (24 atoms, 9 k-points, cell with vacuum, 6 steps): 2.8 min on 4 vCPUs (Intel Xeon Platinum 8488C).", "r²SCAN+rVV10 single point with band energies, 4 runs (cell with vacuum): from 89 s (36 atoms, 16 k-points, bands at 20 k-points) to 7.0 min (96 atoms, 8 k-points, bands at 11 k-points) on 16 vCPUs (AMD EPYC), summing to 14 min.", "r²SCAN+rVV10 single point with band energies, 2 runs (12 atoms, bands at 1 k-point): 29 s (36 k-points) and 44 s (60 k-points) on 4 vCPUs (AMD EPYC).", "HSE06 single point with band energies (12 atoms, 36 k-points, bands at 1 k-point): 2.7 min on 32 vCPUs (Intel Xeon).", "HSE06 single point, 3 runs (24 atoms, 9 k-points, cell with vacuum): 16 to 21 min each on 16 vCPUs (AMD EPYC), summing to 58 min.", "HSE06 single point (60 atoms, 3 k-points, cell with vacuum): 94 min on 32 vCPUs (Intel Xeon).", "Together these used 87 vCPU-hours and 4 s of an H100.", "These runs were for 6 cuts of its faces together."]}}